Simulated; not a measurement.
{"formula": "BeSiN2", "space_group": "Pna2_1", "property": "point defect", "of": {"defect": "interstitial H"}, "method": {"name": "HSE06 supercell at one k-point, with the atoms held where r²SCAN left them after a search in PBEsol, and corrected for its size", "program": "VASP 6.6.1, with our DFT code for the band gap and the permittivities, and pydefect 0.10.1 for the correction", "known_error": "Hydrogen's levels were 0.09 eV from measured ones on average in eight semiconductors, though in wide gaps it came out deep where a shallow state is also seen."}, "notes": ["Charges from +1 to −1 were calculated, in a supercell of 128 atoms whose images lie 11.0 Å apart. There, at one mean-value k-point, away from Γ, VASP relaxed twelve defect structures with PBEsol, and then, with r²SCAN, the best at each charge that the defect held. A relaxation stops, often at its first step in the second functional, once it is predicted to gain under 4 meV more in the first or 8 meV in the second, and that gain is counted. One that runs out of steps may have up to 50 meV left. The size correction (after Kumagai and Oba) uses a static permittivity of 8.0 to 9.1 by axis.", "Only its likeliest places were calculated, so a lower one may have been missed. Only the nearest neighbours are listed, so longer bonds may be left out.", "The remaining notes are on the crystal's structure and ground state.", "The gap in r²SCAN is typically 20 to 30% too narrow, by our tests."], "caution": "Some of these results are doubtful; see the notes after them.", "structure": {"cell": {"a": 4.971, "b": 5.741, "c": 4.673}, "sites": [["Be", "4a", 0.083, 0.1253, 0], ["Si", "4a", 0.0851, 0.6251, -0.0003], ["N", "4a", 0.0847, 0.1281, 0.3795], ["N", "4a", 0.0791, 0.6221, 0.374]], "relaxed_in": "r²SCAN", "starting_structure": "a measured one from the Crystallography Open Database"}, "values": {"host_band_gap_eV": 6.5, "stable_charges": [1, -1], "transition_levels": [{"charges": "+1/-1", "above_valence_band_eV": 3.92, "below_conduction_band_eV": 2.58}]}, "ground_state": {"method": "r²SCAN", "program": "our DFT code", "energy_above_hull_meV_per_atom": 0, "magnetic_order": "none"}, "notes_on_the_results": {"notes": ["VASP then ran HSE06 on three of the defect's structures and on the perfect cell, with the atoms held. Those are the states that were stable in r²SCAN or might become so, and the hybrid hasn't tested any other charge. The valence-band top is the perfect cell's highest level, moved by r²SCAN's step from its k-point to the true top, and the gap of 6.5 eV is HSE06's by our DFT code.", "As the Fermi level rises through the gap, the defect's charge goes from +1 to −1. (+1/−1) lies 3.92 eV above the valence-band top and 2.58 eV below the conduction-band bottom. It takes more than one electron at once (negative U), and there the charge 0 lies 1.19 eV higher.", "Counting from the valence-band top, the study from r²SCAN's energies, in the same gap, has (+1/−1) at 3.97 eV.", "At a charge of +1, it has 1 N at 1.02 Å, and one Be atom has moved 0.8 Å away from it. At a charge of −1, it has 2 Si at 1.57 to 1.60 Å and 1 Be at 1.72 Å.", "HSE06 often makes so wide a gap too narrow, by a few tenths of an eV or, in the widest, by over 2 eV, so levels may lie further from one edge or both than is given, and one just inside the true gap may be missed."]}, "run_times": {"this_property": ["Our DFT code, r²SCAN single point (16 atoms, 72 k-points): 4 s on 4 vCPUs (AMD EPYC).", "Our DFT code, HSE06 single point with band energies (16 atoms, 54 k-points, bands at 3 k-points): 18 s on 16 vCPUs (AMD EPYC).", "Our DFT code, r²SCAN single point with band energies (16 atoms, 180 k-points, bands at 4 k-points): 16 s on 4 vCPUs (AMD EPYC).", "Our DFT code, r²SCAN DFPT Γ-point phonons, permittivity and Born charges with their ground state (16 atoms, 72 k-points, further k-points of its own for the field's response): 11 s on 16 vCPUs (AMD EPYC).", "pydefect, finite-size charge corrections, 14 runs: 2 to 3 s each on 4 vCPUs (Intel Xeon), summing to 29 s.", "Its runs, timed or not, include those on the perfect crystal, and the semilocal search for the defect's structures."]}}